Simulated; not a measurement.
{"formula": "Gd3NbO7", "space_group": "Cmcm", "property": "dielectric response", "method": {"name": "PBEsol perturbation theory, at 0 K, in its magnetic order and averaged over that order's domains", "program": "dft", "known_error": "In our tests of PBEsol on magnetic insulators, nearly all with a U, the electronic permittivity was typically 17% above the measured one (17 crystals, whose mean errors ran from 5 to 40%), and the static one typically 15% off, mostly too high, and at worst by about 43% (19, many measured at room temperature)."}, "notes": ["The indices and the reflectance, at normal incidence, hold well below the gap and above the vibrations, and the polarisability is by Clausius and Mossotti's relation. A single permittivity is a mean over directions, and the single index and the reflectance follow from the mean electronic permittivity. The principal indices are listed lowest first, and the birefringence is their spread.", "Tensors have x along a and y in the plane of a and b, and a Born tensor is that of the atom at its site's listed position, with a row for each direction of the field. An element's sites are numbered in the structure's order.", "The listed frequencies are harmonic, at Γ and transverse, with each degenerate set given once, and a negative one is imaginary. Stability away from Γ wasn't calculated.", "The remaining notes are on the crystal's structure and ground state.", "In a wide-gap oxide of Ti, V, Nb, Ta, Mo or W, the gap in r²SCAN is typically 0 to 15% below the measured edge of absorption, by our tests.", "r²SCAN can choose the wrong magnetic order, or give one to a crystal that really has none."], "caution": "The crystal's structure or ground state is in some doubt; see the notes after the results.", "structure": {"cell": {"a": 7.479, "b": 10.617, "c": 7.563}, "sites": [["Gd", "4a", 0, 0, 0], ["Gd", "8g", 0.2325, 0.2678, 0.25], ["Nb", "4b", 0, 0.5, 0], ["O", "4c", 0, 0.1365, 0.25], ["O", "4c", 0, 0.4361, 0.25], ["O", "4c", 0, 0.871, 0.25], ["O", "16h", 0.1952, 0.3765, 0.5315]], "relaxed_in": "r²SCAN", "starting_structure": "a calculated one from the Materials Project"}, "values": {"static_permittivity": null, "electronic_permittivity": 5.28, "ionic_permittivity": null, "refractive_index": 2.3, "principal_refractive_indices": [2.264, 2.309, 2.323], "birefringence": 0.059, "reflectance_below_the_gap": 0.155, "electronic_polarisability_Å3_per_formula_unit": 20.6, "static_permittivity_tensor": null, "electronic_permittivity_tensor": [[5.39, 0, 0], [0, 5.33, 0], [0, 0, 5.12]], "born_charges_e": [{"site": "Gd1", "mean": 4.09, "tensor": [[4.16, 0, 0], [0, 3.55, 0.03], [0, 0.02, 4.56]]}, {"site": "Gd2", "mean": 4.17, "tensor": [[3.97, -0.06, 0], [0.3, 4.62, 0], [0, 0, 3.91]]}, {"site": "Nb", "mean": 7.31, "tensor": [[7.84, 0, 0], [0, 7.08, -0.52], [0, -1.33, 7.0]]}, {"site": "O1", "mean": -2.82, "tensor": [[-3.01, 0, 0], [0, -2.96, 0], [0, 0, -2.48]]}, {"site": "O2", "mean": -2.93, "tensor": [[-1.65, 0, 0], [0, -2.18, 0], [0, 0, -4.97]]}, {"site": "O3", "mean": -2.74, "tensor": [[-3.04, 0, 0], [0, -2.55, 0], [0, 0, -2.64]]}, {"site": "O4", "mean": -2.81, "tensor": [[-3.06, 1.23, -0.18], [1.22, -3.05, 0.21], [-0.32, 0.37, -2.33]]}], "infrared_active_frequencies_cm-1": [-40, 70, 80, 80, 82, 121, 150, 151, 165, 174, 198, 202, 233, 236, 249, 252, 285, 286, 303, 320, 347, 357, 394, 442, 453, 460, 468, 558, 585, 612], "permittivity_that_each_adds": null, "other_optical_frequencies_cm-1": [-58, 82, 96, 119, 127, 133, 153, 168, 178, 180, 180, 241, 268, 277, 306, 317, 318, 337, 365, 373, 377, 393, 411, 454, 460, 475, 520, 520, 576, 612, 654, 733, 821], "highest_polar_longitudinal_frequency_cm-1": 687}, "ground_state": {"method": "r²SCAN", "program": "dft", "energy_above_hull_meV_per_atom": 0, "magnetic_order": "antiferromagnetic", "kind_of_order_is_decided_in_this_method": false}, "notes_on_the_results": {"notes": ["Perturbation theory here doesn't take r²SCAN with spin, so the crystal was relaxed again in PBEsol. These results are for that crystal, and the structure that is given is the one from which it began. The new cell is 2.0% smaller, and its gap on the k-mesh is 2.71 eV.", "The static permittivity is too unsure to count as a result. A vibration at Γ is imaginary, at 58i cm⁻¹, so in PBEsol the crystal would distort, unless zero-point motion or heat holds it. The ions' response holds only at a minimum. Moving the atoms along the vibration at 58i cm⁻¹ would lower the space group to C222_1. From the electrons and the real vibrations alone, the static permittivity would be 33.9 along a, 29.2 along b and 44.8 along c, with a mean of 36.0.", "The lowest optical vibration's kinetic energy is 88% Gd and 12% O, and the highest one's 100% O.", "By site, the lowest vibration's kinetic energy is 79% Gd1 and 12% O4.", "The structure's symmetry forbids piezoelectricity.", "The remaining notes are on the crystal's structure and ground state.", "The magnetic order is undecided, since the lowest states are too close to rank with confidence.", "The gap depends on the order: in r²SCAN and on the same k-points, another state, with a net moment of 7.0 μB per formula unit, has a gap that is 0.19 eV narrower."]}, "run_times": {"this_property": ["PBEsol single point (22 atoms, 36 k-points, spin-polarised): 38 s on 4 vCPUs (AMD EPYC).", "PBEsol single point (22 atoms, 128 k-points, spin-polarised): 87 s on 16 vCPUs (Intel Xeon).", "PBEsol relaxation (22 atoms, 36 k-points, spin-polarised, 6 steps): 3.0 min on 16 vCPUs (Intel Xeon).", "PBEsol single point with band energies, 2 runs (22 atoms, 128 k-points, spin-polarised): 2.0 min (bands at 10 k-points) and 2.6 min (bands at 74 k-points) on 16 vCPUs (Intel Xeon).", "PBEsol DFPT Γ-point phonons, permittivity and Born charges with their ground state (22 atoms, 60 k-points, 160-point k-mesh for the field's response in a reduced basis, spin-polarised): 39 min on 16 vCPUs (Intel Xeon).", "Together these used 13 vCPU-hours."]}}